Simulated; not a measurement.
{"formula": "Mg2VN3", "space_group": "Cmc2_1", "property": "point defect", "of": {"defect": "interstitial V"}, "method": {"name": "HSE06 supercell at one k-point, with the atoms held where r²SCAN left them after a search in PBEsol, and corrected for its size", "program": "VASP 6.6.1, with our DFT code for the band gap and the permittivities, and pydefect 0.10.1 for the correction"}, "notes": ["Charges from +5 to +1 were calculated, in a supercell of 72 atoms whose images lie 9.8 Å apart. There, at one mean-value k-point, away from Γ, VASP relaxed 32 defect structures with PBEsol, and then, with r²SCAN, the best at each charge that the defect held. A relaxation stops, often at its first step in the second functional, once it is predicted to gain under 4 meV more in the first or 8 meV in the second, and that gain is counted. One that runs out of steps may have up to 50 meV left. The size correction (after Kumagai and Oba) uses a static permittivity of 10.4 to 14.4 by axis.", "Where V has a partly filled d or f shell, its levels are less sure, since its structures and spins come from semilocal functionals, and a hybrid too can misplace such a shell.", "Only its likeliest places were calculated, so a lower one may have been missed. Only the nearest neighbours are listed, so longer bonds may be left out.", "The remaining notes are on the crystal's structure and ground state.", "The gap in r²SCAN is typically 20 to 30% too narrow, by our tests."], "caution": "Some of these results are doubtful; see the notes after them.", "values": {"host_band_gap_eV": 3.06, "stable_charges": [4, 3, 2, 1, 0], "further_charges_may_be_stable": true, "transition_levels": [{"charges": "+4/+3", "above_valence_band_eV": 0.65, "below_conduction_band_eV": 2.41}, {"charges": "+3/+2", "above_valence_band_eV": 1.3, "below_conduction_band_eV": 1.76}, {"charges": "+2/+1", "above_valence_band_eV": 1.79, "below_conduction_band_eV": 1.26}, {"charges": "+1/0", "above_valence_band_eV": null, "below_conduction_band_eV": null}]}, "structure": {"cell": {"a": 9.849, "b": 5.788, "c": 5.05}, "sites": [["Mg", "8b", 0.1648, 0.1661, 0], ["V", "4a", 0, 0.3361, 0.4943], ["N", "4a", 0, 0.3641, 0.1296], ["N", "8b", 0.1484, 0.1839, 0.5824]], "relaxed_in": "r²SCAN", "starting_structure": "a calculated one from the Materials Project"}, "ground_state": {"method": "r²SCAN", "program": "our DFT code", "energy_above_hull_meV_per_atom": 0, "magnetic_order": "none"}, "notes_on_the_results": {"notes": ["VASP then ran HSE06 on six of the defect's structures and on the perfect cell, with the atoms held. Those are the states that were stable in r²SCAN or might become so, with any other spin that lay lowest in PBEsol but that neither of the two could hold, and the hybrid hasn't tested any other charge. The valence-band top is the perfect cell's highest level, moved by r²SCAN's step from its k-point to the true top, and the gap of 3.1 eV is HSE06's by our DFT code.", "As the Fermi level rises through the gap, the defect's charge goes from +4 to +3, then +2, then +1, then 0. (+4/+3) lies 0.65 eV above the valence-band top and 2.41 eV below the conduction-band bottom. (+3/+2) lies 1.30 eV above the valence-band top and 1.76 eV below the conduction-band bottom. (+2/+1) lies 1.79 eV above the valence-band top and 1.26 eV below the conduction-band bottom. (+1/0) isn't settled: at a charge of 0, its electron might trap itself in so polar a crystal, and no distortion that would trap it was calculated. It isn't known whether the defect can turn negative.", "Counting from the valence-band top, the study from r²SCAN's energies, in the same gap, has (+4/+3) at 0.63 eV; (+3/+2) at 1.31 eV; (+2/+1) at 1.74 eV; (+1/0) not settled.", "At a charge of +3, with two unpaired electrons and 74% of the atoms' spin on three V, it has 5 N at 1.74 to 2.11 Å, and one V atom has moved 1.0 Å away from it. At a charge of +2, with one unpaired electron and 71% of the atoms' spin on three V, it has 3 N at 1.73 to 2.05 Å, and one V atom has moved 1.0 Å away from it. At a charge of +4, with one unpaired electron and 73% of the atoms' spin on one V, it has 5 N at 1.74 to 2.07 Å, and one V atom has moved 1.0 Å away from it. At a charge of +1, it has 3 N at 1.75 to 2.06 Å, and one V atom has moved 1.0 Å away from it.", "At a charge of +2, HSE06 leaves a force of 1.1 eV/Å, net of any in the perfect cell, on an atom, so that state might gain up to some tenths of an eV by relaxing.", "In r²SCAN another spin lay about as low at a charge of +2. The hybrid may not have been run with that spin, so such a charge may be more stable than it seems here.", "HSE06 often makes so wide a gap too narrow, by a few tenths of an eV or, in the widest, by over 2 eV, so levels may lie further from one edge or both than is given, and one just inside the true gap may be missed."], "on_the_method": {"known_error": "This sort of defect wasn't checked systematically, but donors' levels deeper than 0.1 eV were 0.3 eV from measured ones on average, and anion vacancies' 0.5 eV."}}, "run_times": {"this_property": ["Our DFT code, r²SCAN single point (12 atoms, 72 k-points): 5 s on 4 vCPUs (Intel Xeon 6975P-C).", "Our DFT code, HSE06 single point with band energies (12 atoms, 64 k-points, bands at 4 k-points): 47 s on 16 vCPUs (Intel Xeon).", "Our DFT code, r²SCAN single point with band energies (12 atoms, 126 k-points, bands at 4 k-points): 15 s on 4 vCPUs (Intel Xeon).", "Our DFT code, r²SCAN DFPT Γ-point phonons, permittivity and Born charges with their ground state (12 atoms, 96 k-points, further k-points of its own for the field's response): 87 s on 4 vCPUs (Intel Xeon Platinum 8175M).", "pydefect, finite-size charge corrections, 52 runs: 2 to 5 s each on 4 vCPUs (AMD EPYC), summing to 1.9 min.", "Its runs, timed or not, include those on the perfect crystal, and the semilocal search for the defect's structures."]}}